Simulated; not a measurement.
{"formula": "PuCuAsF", "space_group": "P4/nmm", "property": "magnetic ground state among collinear orders", "method": {"name": "r²SCAN", "program": "dft", "known_error": "On compounds of Ce, Yb and the actinides in our tests, it told rightly whether a magnet has a net moment or is an antiferromagnet in 29 of 41, and gave moments to 30 of 43 that have no magnetic order."}, "notes": ["The moments are spins alone, and a site's is that within a sphere whose radius is about 0.4 of its atom's shortest bond.", "The values with spin–orbit coupling rest on a further run, with no atom moved and the spins started along c. All the others leave it out. A small change in an actinide's spin doesn't show that the coupling matters little.", "A partly filled 5f shell has several states in r²SCAN, and a calculation can end in one that is up to 0.1 eV per atom above the lowest, with another gap and another ranking of the magnetic orders.", "The moments on plutonium are the spins alone, without the orbital moment, which opposes the spin and is usually as large or larger. The real moments on plutonium, and their order, may be quite different, or they may vanish. With five 5f electrons plutonium's real moment is about 1 μB at most, and with six it is zero, so a larger spin here doesn't mean a larger real moment.", "DFT can miss strong correlation in the 5f bands of plutonium, so the real states at the Fermi level may be quite different.", "The ground state's two gaps alone don't show whether spin–orbit coupling has inverted the bands.", "r²SCAN can give a metal moments that are too large, or that the real one lacks, and can choose the wrong order."], "caution": "Some of these results are doubtful; see the notes after them.", "values": {"magnetic_order": "antiferromagnetic", "kind_of_order_is_decided_in_this_method": true, "net_moment_μB_per_formula_unit": 0.0, "site_moments_μB": {"Pu": [4.66, -4.66], "As": [0.04, -0.04]}, "with_spin_orbit": {"sizes_of_spin_moments_μB": {"Pu": 4.47}}, "without_it_on_the_same_k_points": {"sizes_of_spin_moments_μB": {"Pu": 4.66}}, "list_of_orders_from_another_structure_or_filling": [{"order": "spins opposed in half of the Pu–Pu pairs at 3.94 Å, half at 4.22 Å and half at 6.01 Å", "energy_meV_per_magnetic_atom": -56}, {"order": "parallel spins", "energy_meV_per_magnetic_atom": 0}, {"order": "spins opposed in none of the Pu–Pu pairs at 3.94 Å, all at 4.22 Å and none at 6.01 Å", "energy_meV_per_magnetic_atom": 0.9}, {"order": "the ground state's order (spins opposed in none of the Pu–Pu pairs at 3.94 Å, all at 4.22 Å and all at 6.01 Å)", "energy_meV_per_magnetic_atom": 12.8}, {"order": "spins opposed in all of the Pu–Pu pairs at 3.94 Å, half at 4.22 Å and half at 6.01 Å", "energy_meV_per_magnetic_atom": 15.6}]}, "structure": {"origin_choice": 2, "cell": {"a": 3.95, "c": 8.474}, "sites": [["Pu", "2c", 0.25, 0.25, 0.3124], ["Cu", "2a", 0.75, 0.25, 0], ["As", "2c", 0.25, 0.25, 0.8238], ["F", "2b", 0.75, 0.25, 0.5]], "relaxed_in": "r²SCAN", "starting_structure": "a calculated one from the Alexandria database"}, "ground_state": {"method": "r²SCAN", "program": "dft", "energy_above_hull_meV_per_atom": 0}, "notes_on_the_results": {"notes": ["By their coarse meshes of k-points, the list's energies can be several meV off.", "Spins are parallel out to 3.95 Å, and opposed in all of the Pu–Pu pairs at 4.23 Å and in none at 5.59 Å. The spins form alternating (001) layers, 3.2 to 5.3 Å apart.", "This is the lowest state found from six collinear starts. The list's distances and energies, per Pu, are from rougher runs with fewer k-points, on the structure to which parallel spins first relaxed. With the full k-points, this state lies 2.8 meV per Pu below parallel spins. The order that is lowest in the list ends 29 meV per Pu above this one. The list leaves out further states, from +13.3 up.", "Parallel spins gain 85 meV per Pu by a distortion that changes the crystal's symmetry, to which an opposed order led, and the comparison allows for that. Much of that gain may come from another filling of the f orbitals, and not from the atoms' moves.", "A distortion to a lower symmetry shifts atoms by up to 0.03 Å, which is averaged out in the structure that is given. Before that averaging, Pu has 4 F (2 at 2.52 and 2 at 2.55 Å).", "The list is from before parallel spins gained 85 meV per Pu, so its differences hold much of that gain, and aren't couplings of the spins.", "The ground state's bands, in r²SCAN, touch or overlap only slightly, and that functional can close a real gap."]}}